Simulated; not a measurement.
{"formula": "Sc3Au4Zn2", "space_group": "Amm2", "property": "optical response and colour of a metal", "method": {"name": "r²SCAN", "program": "dft", "known_error": "In our tests on 21 metals, its reflectance near 633 nm missed the measured one by 4 percentage points in the median, but by 19 to 28 in copper, TiN and AuAl₂, and in an earlier test by 38 in VN."}, "notes": ["The spectrum is that of independent particles, without local fields or spin–orbit coupling. The free electrons' damping isn't calculated, but taken as 0.1 eV. The transitions between bands are smeared by 0.1 eV, and their lifetimes, which would smooth peaks and dips, are left out.", "A reflectance is a flat surface's at normal incidence, and the colour is that of its mirror reflection in daylight. They and ε are means over polarisations. The film is free-standing and has that mean ε, and the sunlight is AM1.5G. The sphere is far smaller than the wavelength, and a value for a range is a mean over photon energy.", "r²SCAN puts the filled d bands of Au too high, so any transitions from them begin too low, in a true metal by some tenths of an eV.", "The lowest plasmon is taken as the first energy at which ε₁ rises through zero with an ε₂ under 2, or under 5 if that zero is sharp. The strongest peak of energy loss can lie far higher. Over 8 eV ε₁ often grazes zero, so the plasmon can be many eV wide, and another zero could have counted. Its energy hasn't been tested against measurement."], "structure": {"cell": {"a": 3.441, "b": 12.7, "c": 7.566}, "sites": [["Sc", "2a", 0, 0, 0], ["Sc", "4d", 0, 0.1853, 0.3848], ["Au", "2a", 0, 0, 0.6151], ["Au", "2b", 0.5, 0, 0.3071], ["Au", "4e", 0.5, 0.1764, 0.0756], ["Zn", "4e", 0.5, 0.1379, 0.7325]], "relaxed_in": "r²SCAN", "starting_structure": "a calculated one, made by putting other elements into a structure from the Materials Project or the Crystallography Open Database and relaxing it with the learned potential PET-OMat"}, "values": {"unscreened_plasma_energy_of_free_electrons_eV": 3.48, "least_unscreened_plasma_energy_over_polarisations_eV": 2.79, "polarisation_of_plasmon_and_onset": "along a", "lowest_plasmon_eV": 11.92, "interband_onset_eV": null, "reflectance_percent": {"450 nm": 50, "550 nm": 56, "633 nm": 60, "650 nm": 60}, "permittivity_at_633_nm": {"ε1": -5.5, "ε2": 20}, "interband_ε2": {"0.5 eV": 93, "0.75 eV": 46, "1 eV": 33, "1.25 eV": 24, "1.5 eV": 19, "2 eV": 19, "3 eV": 9.6, "5 eV": 7.6}, "plasmonic_quality_−ε1/ε2_at_633_nm": 0.27, "colour_CIELAB": {"L*": 80, "a*": 0, "b*": 6, "C*": 6}, "sunlight_absorbed_by_an_opaque_piece_percent": 39, "daylight_through_a_10_nm_film_percent": 27, "width_of_hyperbolic_range_eV": 0.0, "absorption_of_a_small_sphere_in_water_um2_per_um3": {"400 to 700 nm": 20, "700 to 1350 nm": 5.5}, "mean_interband_ε2_from_800_to_2500_nm": 37}, "ground_state": {"method": "r²SCAN", "program": "dft", "energy_above_hull_meV_per_atom": 30, "magnetic_order": "none"}, "notes_on_the_results": {"notes": ["The free electrons' plasma energy is 3.48 eV (4.2 along a, 3.3 along b and 2.8 along c). The plasmon is given for light polarised along a, where the crystal conducts best. That polarisation's ε₁ first rises through zero at 3.71 eV, but with an ε₂ of 9.0 that is too damped to count as a plasmon. The lowest zero that is sharp, or has little loss, is the plasmon at 11.92 eV.", "For light polarised along a, the ε₂ of the transitions between bands is already over 1 at 0.3 eV, the lowest energy that is looked at, so no onset is given. A clear window, in which it stays under 1 just above the plasmon, is looked for only where the plasmon lies under 5 eV.", "At 633 nm, depending on the polarisation, it reflects 57% along a, 62% along b and 60% along c, a contrast of 5 points.", "The absorption of a small sphere of it in water has no strong, clear peak between 0.5 and 5 eV, but rises to 63 μm² per μm³ by 5 eV. The sphere's plasmon needs ε₁ near −3.5 and a small ε₂.", "From 3.64 eV to 4.40 eV, ε₁ is negative for one polarisation and positive for another, and that is the widest of several such stretches. But to count as hyperbolic it has to be larger in size than ε₂ in both, and no such range is 0.05 eV wide. Within that stretch it comes nearest at 4.15 eV, where ε is −1.4 + 8.8i along a, 1.4 + 8.8i along b and 1.0 + 7.6i along c."]}, "run_times": {"this_property": ["r²SCAN single point with independent-particle optics (9 atoms, 396 k-points, 99-point k-mesh for the optics, 133 bands, k·p interpolation between the k-points): 89 s on 4 vCPUs (AMD EPYC)."]}}